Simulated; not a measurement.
{"step": "Si3H8* → SiH3SiH2SiH2* + H*", "covered_by": "Si*, 12 in the cell, or 7.6 a nm²", "face": "IrSi(011)", "about": "Part of a network of reactions for the thermal atomic layer deposition of IrSi on itself. The slab was cut from the crystal at rev-vdW-DF2's lattice (a = 5.556, b = 3.295, c = 6.265 Å), and is 7.4 Å thick, with its lowest 50% of atoms held and Si outermost. In rev-vdW-DF2 it had the lowest surface energy, by only 1 to 3%, of 38 endings of 9 low-index faces that aren't polar, each in its smallest cell, at chemical potentials midway between those of the film's equilibria with its two neighbouring solids. In rev-vdW-DF2's tests of this slab with Cl, CO and an adatom, a finer k-mesh than the energies' moved an energy of adsorption by up to 0.03 eV (1.6%), and more held layers by 0.07 eV (4.1%), where the percentages are of those energies' mean size.", "method": "Plane-wave PAW DFT in our DFT code. rev-vdW-DF2 made the structures and vibrations, from starts that learned potentials proposed, and r²SCAN+rVV10, optB88-vdW and RPBE are single points on those structures. optB88-vdW is close kin to rev-vdW-DF2, so their agreement shows little. RPBE has no dispersion, so it binds large fragments too weakly, to the slab and to each other. A star marks what is adsorbed. Energies are electronic, with no zero-point energy unless they say so. PET-MAD ran with D3 dispersion. The slab is Ir48Si48, with its lowest 48 atoms held, in a cell of 1.57 nm² by 27.5 Å, with a dipole correction. Its k-mesh is 2×2 shifted for structures and 2×2 shifted for energies, which are extrapolated from a Gaussian smearing of 0.2 eV. Each energy had a search for lower electronic states. rev-vdW-DF2's also tested for a magnet, and the other methods have spin only where it found one. In a bond or a structure the slab's atoms are marked (s) and the layer's (l), and z is from the slab's highest atom under the layer alone. Atoms count as bonded within 1.22 times the sum of their covalent radii plus 0.1 Å, and hollows of different stacking aren't told apart. Wavenumbers are with the slab held still, so by the reduced mass the stretch of a bond to one of its atoms is too low, by up to about half where that atom is much the lighter. The layer is held still too, so the stretch of a heavy atom's bond to one of its light atoms can be several times too low. The layer serves as the surface. Its atoms stay near their places in the lowest arrangement found in which all touch the slab, and none of the slab's moves by over about 1.8 Å. Each energy is taken against that layer alone. Whatever the equation names is added to the whole layer. Whether such a layer would form, or last at a process's temperature, isn't tested here. Each reactant and product is at its lowest found, in a cell of its own with the whole layer. But Si3H8* was sought by landing the free molecule, so a lower form may lie behind a barrier. A path may pass through such a form, and the values still count from the given one.", "the_layer_alone_in_rev-vdW-DF2": {"copies_by_their_bonds": {"Si to 2 Ir and 1 Si": 8, "Si to 2 Ir": 4}, "contacts_of_bonding_length_between_copies": {"Si–Si": 12}}, "search": "The learned potential PET-MAD began 18 scans and 40 guesses with the bonds half made, and refined the lowest. DFT tried 2 of its lowest paths, and a lower one may exist. Moves between sites are taken to be faster than the step.", "known_errors": ["Against 15 barriers of small molecules on Ru, Rh, Ir and NiAl, derived from measurements (three are those of functionals that match molecular beams, one of them RPBE), the mean absolute error was 0.41 eV (46% of the mean size) in rev-vdW-DF2, 0.50 (55%) in r²SCAN+rVV10, 0.35 (39%) in optB88-vdW and 0.16 (18%) in RPBE. On average rev-vdW-DF2 put the 7 from the gas 0.56 eV (77%) too low, the 5 splittings on the surface 0.29 eV (31%) too low and the 3 recombinations 0.28 eV (22%) too high. In rev-vdW-DF2, 29 differences between them of over 0.2 eV (0.87 on average) were 58% off, and 86% had the right sign. So rev-vdW-DF2 missed our pass mark (0.2 eV and 25%, with differences under 50% off and 85% right in sign). RPBE met it. Trends between faces are barely tested. No measured case had a halogen, a precursor or a large ligand, or was on Mo or a silicide.", "That check is of clean faces. Among spectators only two values were checked, water's binding among O on Ru and CO's barrier to burning among O on Rh (with 0.44 of a layer, against the measured 0.5), and the mean absolute error was 0.18 eV (20% of the mean size) in rev-vdW-DF2, 0.33 (37%) in r²SCAN+rVV10, 0.18 (21%) in optB88-vdW and 0.27 (30%) in RPBE. These are too few for a pass.", "A lower arrangement may exist. A fragment that is no step's reactant has seldom had such a start.", "Of 161 random states and tops on covered faces, a search twice as long from another seed found one lower by over 0.1 eV for 29 (18%), by 1.12 eV at most, and only a higher one for 25. It found one for 1 of the 2 that had none.", "In 14 random cases with no spin in the narrower cells, VASP's r²SCAN+rVV10 gave the saddles' heights over their two ends within 0.008 eV of this program's on average (1.0% of their mean size), and 0.04 eV at worst."], "outcome": "The top is a saddle that was converged on DFT's forces, with a negative curvature along its mode. DFT relaxations from its two sides gave the structures before and after it. Those could stop at 0.05 eV/Å, so either may be a shelf and no true minimum.", "top_above_the_reactants_eV": {"covered": {"rev-vdW-DF2": 0.45, "r²SCAN+rVV10": 0.38, "optB88-vdW": 0.51, "RPBE": 0.41, "range": "0.13 eV, 30% of their mean size (0.13 eV without RPBE)"}, "clean": {"rev-vdW-DF2": -0.01, "r²SCAN+rVV10": -0.04, "optB88-vdW": 0.03, "RPBE": -0.02}}, "top_above_the_free_molecule_eV": {"covered": {"rev-vdW-DF2": -0.15, "r²SCAN+rVV10": -0.21, "optB88-vdW": -0.17, "RPBE": 0.77, "range": "0.98 eV, 302% of their mean size (0.06 eV without RPBE)", "signs": "differ, but only by RPBE's"}, "clean": {"rev-vdW-DF2": -0.6, "r²SCAN+rVV10": -0.74, "optB88-vdW": -0.6, "RPBE": 0.4}}, "top_above_the_products_eV": {"covered": {"rev-vdW-DF2": 1.44, "r²SCAN+rVV10": 1.65, "optB88-vdW": 1.53, "RPBE": 1.32, "range": "0.33 eV, 22% of their mean size (0.21 eV without RPBE)"}, "clean": {"rev-vdW-DF2": 2.12, "r²SCAN+rVV10": 2.49, "optB88-vdW": 1.88, "RPBE": 1.79}}, "reaction_energy_eV": {"covered": {"rev-vdW-DF2": -0.99, "r²SCAN+rVV10": -1.27, "optB88-vdW": -1.02, "RPBE": -0.91, "range": "0.36 eV, 34% of their mean size (0.28 eV without RPBE)", "signs": "agree"}, "clean": {"rev-vdW-DF2": -2.12, "r²SCAN+rVV10": -2.53, "optB88-vdW": -1.85, "RPBE": -1.82}}, "rise_of_the_top_from_the_clean_face_eV": {"rev-vdW-DF2": 0.45, "r²SCAN+rVV10": 0.52, "optB88-vdW": 0.43, "RPBE": 0.38, "range": "0.14 eV, 31% of their mean size (0.09 eV without RPBE)", "signs": "agree"}, "rates": {"about": "By transition-state theory, at kT/h over the highest in free energy of the top and the two sides, with no tunnelling, diffusion or count of equivalent paths. Where two fragments meet, a constant is per site, and is to be multiplied by both coverages. The adsorbate's atoms vibrate harmonically on a rigid slab, with imaginary modes and those under 50 cm⁻¹ raised to that, which understates the entropy of what is loosely bound. They leave out the layer's own vibrations and the entropy of its arrangements.", "°C": [200, 300, 400], "forward": {"rev-vdW-DF2_zero_point_change_to_the_top_eV": -0.07, "rev-vdW-DF2_prefactor_over_the_top_at_300_°C_per_s": "7.9e+11", "log10_rate_constant_per_s": {"rev-vdW-DF2": [7.8, 8.6, 9.1], "r²SCAN+rVV10": [8.5, 9.1, 9.5], "optB88-vdW": [7.2, 8.0, 8.6], "RPBE": [8.2, 8.9, 9.3], "range": [1.3, 1.1, 0.9], "range_without_RPBE": [1.3, 1.1, 0.9]}}, "backward": {"rev-vdW-DF2_zero_point_change_to_the_top_eV": -0.07, "rev-vdW-DF2_prefactor_over_the_top_at_300_°C_per_s": "8.8e+12", "log10_rate_constant_per_s": {"rev-vdW-DF2": [-1.7, 0.9, 2.7], "r²SCAN+rVV10": [-4.0, -1.0, 1.1], "optB88-vdW": [-2.6, 0.1, 2.0], "RPBE": [-0.4, 2.0, 3.6], "range": [3.6, 3.0, 2.5], "range_without_RPBE": [2.3, 1.9, 1.6]}}, "from_the_gas": {"about": "Of an ideal gas that is trapped at every collision, and then either leaves or takes this step, on 15 sites a nm².", "collisions_per_site_and_s_at_10_Pa": [8400.0, 7600.0, 7000.0], "log10_chance_per_collision": {"rev-vdW-DF2": [-3.0, -3.2, -3.3], "r²SCAN+rVV10": [-2.3, -2.7, -2.9], "optB88-vdW": [-2.8, -3.1, -3.2], "RPBE": [-12.8, -11.3, -10.2], "range": [10.5, 8.6, 7.3], "range_without_RPBE": [0.7, 0.5, 0.4]}}}, "in_rev-vdW-DF2": {"apart": {"Si3H8*": "no bond to the slab", "H*": "H to 1 Si", "SiH3SiH2SiH2*": "Si to 1 Si"}, "along_the_path": {"before": {"eV_against_the_top_on_the_structures_mesh": -0.46, "parting_Si1–H4_Å": 1.5, "bonded": "no bond to the slab"}, "top": {"eV_against_the_top_on_the_structures_mesh": 0.0, "parting_Si1–H4_Å": 1.7, "bonded": "Si to 1 Si; H to 1 Si"}, "after": {"eV_against_the_top_on_the_structures_mesh": -1.09, "parting_Si1–H4_Å": 2.9, "bonded": "Si to 1 Si; H to 1 Si"}}, "at_the_top": {"bonds_to_the_slab_Å": {"Si1–Si(l)": [2.73], "H4–Si(l)": [1.69]}, "own_bonds_Å": {"Si1–H2": 1.51, "Si1–H3": 1.5, "Si1–H4": 1.7, "Si1–Si5": 2.34, "Si5–H6": 1.5, "Si5–H7": 1.5, "Si5–Si8": 2.35, "Si8–H9": 1.5, "Si8–H10": 1.5, "Si8–H11": 1.5}, "bader_charge_e": -0.26, "bader_charges_e": {"Si1": 1.59, "Si5": 1.32, "Si8": 1.92}, "work_function_eV": {"the_layer_alone": 4.72, "with_it": 4.61}, "wavenumbers_cm-1": "149i 41 50 58 81 87 149 162 337 351 380 415 440 459 522 536 639 647 707 769 832 880 891 905 931 1353 2024 2053 2090 2105 2117 2139 2151", "structure_Å": "Si1 0.00 0.00 3.67; H2 0.29 -0.98 4.78; H3 1.28 0.77 3.54; H4 -0.15 -1.39 2.71; Si5 -1.89 1.22 4.32; H6 -2.18 1.09 5.79; H7 -3.07 0.69 3.56; Si8 -1.58 3.47 3.74; H9 -0.29 4.00 4.28; H10 -2.71 4.32 4.22; H11 -1.53 3.59 2.24; Si(l) -0.38 0.82 1.09; Si(l) -0.57 -2.09 1.22"}}, "notes": ["Si3H8* is bound differently on the clean face (H to 1 Ir), so the two faces' values are of unlike states.", "Si3H8* is taken as it lands from the gas, with no full bond from its Si to the slab. A form with one may be much lower, and may be the one in which it lands on another face.", "The clean face's top is no saddle.", "Where a top lies below the reactants or the products, the barrier is only the rise to the higher of those.", "In RPBE the reactant lies above the free molecule at this structure, so barriers and rates from that state mean little there."], "doubts": ["Some of these results are doubtful; see the notes after them."], "notes_on_the_results": {"doubts": ["In rev-vdW-DF2 3 of 5 starts of Si3H8* on the clean face didn't stay as they were. The lowest of those became SiH3SiH2SiH2* + H*, 0.68 eV below the given state, which may be short-lived.", "On PET-MAD 49 of 112 starts of Si3H8* on the clean face broke up, so it may split as it lands. Its state is only the lowest that stayed whole.", "In rev-vdW-DF2 1 of 4 starts of SiH3SiH2SiH2* on the clean face didn't stay as they were. The lowest of those became SiH2SiH2* + SiH3*, 0.82 eV below the given state, which may be short-lived."]}, "run_times": ["a search for a fragment's layers with the learned potential PET-MAD (132 atoms): 5,184 s on 16 vCPUs (AMD EPYC).", "anneals by molecular dynamics, and relaxations with a learned potential, and not DFT (108 atoms): 85 s on one shared H100.", "relaxations with a learned potential, and not DFT (108 atoms): 2 s on one shared H100.", "rev-vdW-DF2 relaxation of a slab in our DFT code, 5 runs (108 atoms): 93 to 162 s each on 16 vCPUs (AMD EPYC).", "rev-vdW-DF2 single point on a slab in our DFT code, with a search for lower electronic states, 4 runs (108 to 119 atoms): 28 to 1,047 s each on 16 vCPUs (AMD EPYC, Intel Xeon).", "a search for a fragment's poses with the learned potential PET-MAD (119 atoms): 704 s on 16 vCPUs (AMD EPYC).", "a search for a step's saddles with the learned potential PET-MAD (119 atoms): 1,770 s on 16 vCPUs (Intel Xeon).", "rev-vdW-DF2 search for a saddle and its ends in our DFT code, with the learned potential PET-MAD choosing the steps (119 atoms): 1,725 s on 16 vCPUs (Intel Xeon).", "r²SCAN+rVV10 single point on a slab in our DFT code, with a search for lower electronic states, 2 runs (108 to 119 atoms): 169 to 182 s each on 16 vCPUs (AMD EPYC).", "optB88-vdW single point on a slab in our DFT code, with a search for lower electronic states, 2 runs (108 to 119 atoms): 82 to 138 s each on 16 vCPUs (Intel Xeon).", "RPBE single point on a slab in our DFT code, with a search for lower electronic states, 2 runs (108 to 119 atoms): 29 to 38 s each on 16 vCPUs (AMD EPYC).", "rev-vdW-DF2 force constants of an adsorbate by finite differences in our DFT code, 2 runs (119 atoms): 708 to 1,154 s each on 16 vCPUs (AMD EPYC, Intel Xeon)."]}